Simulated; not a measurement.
{"formula": "Sr2Rh4SnSb3", "space_group": "P-4m2", "property": "Mössbauer parameters", "of": {"nucleus": "119Sn"}, "method": {"name": "r²SCAN", "program": "dft", "known_error": "In our tests its isomer shifts missed 27 measured ones by 0.12 mm/s on average, and its splittings were typically a quarter off, and too large for tin(II)."}, "notes": ["The parameters are for atoms at rest. Velocities are for the γ ray of 23.87 keV. The splitting has the sign of eQVzz, for the excited level's tabulated quadrupole moment Q of −132 mb (Stone, IAEA, INDC(NDS)-0833, 2021).", "The hyperfine field rests on the calculated magnetic order, leaves out its orbital and dipolar parts, and isn't given as a value. At Sb in Pd₂MnSb it was 15% too large (Phys. Rev. C 13, OSTI 7362589).", "The isomer shift is against CaSnO₃ or SnO₂, from the density at the nucleus by a straight line that is fitted to the measured shifts of 27 sites. How well it ranks similar crystals hasn't been tested.", "Spin–orbit coupling is left out, which can move the gradients at and beside Sn and Sb. In our tests it moved some heavy elements' by next to nothing, and Bi's in Bi₂Se₃ by over half.", "The gradients are those of the magnetic state, whose order, uneven filling of the orbitals or slight distortion can give a site a gradient or an asymmetry that the structure's symmetry forbids."], "caution": "The crystal's structure or ground state is in some doubt; see the notes after the results.", "values": {"sites": {"Sn": {"isomer_shift_mm_per_s": 1.74, "quadrupole_splitting_mm_per_s": 1.18, "Vzz_1e21_V_per_m2": -14.2, "asymmetry": 0, "Vzz_axis": "along c", "contact_hyperfine_field_T": null}}}, "structure": {"cell": {"a": 4.529, "c": 10.736}, "sites": [["Sr", "2g", 0, 0.5, 0.2484], ["Rh", "1a", 0, 0, 0], ["Rh", "1b", 0.5, 0.5, 0], ["Rh", "2g", 0, 0.5, 0.6282], ["Sn", "1c", 0.5, 0.5, 0.5], ["Sb", "1d", 0, 0, 0.5], ["Sb", "2g", 0, 0.5, 0.8722]], "relaxed_in": "r²SCAN", "starting_structure": "a calculated one from the Alexandria database"}, "ground_state": {"method": "r²SCAN", "program": "dft", "energy_above_hull_meV_per_atom": 0, "magnetic_order": "ferromagnetic", "kind_of_order_is_decided_in_this_method": false}, "notes_on_the_results": {"notes": ["At Sn the calculation gives a contact hyperfine field of −0.1 T, counted as positive along the crystal's net spin moment.", "By Löwdin's projections, Sn's valence shell holds 1.33 s and 2.66 p electrons, of which the p orbital along the axis of Vzz holds 1.03 electrons, and the two across it 0.81 each on average. These counts move charge from anions to cations, so they compare only between sites with like neighbours, and to about 0.03 electron. In our tests such counts followed large changes of a gradient, but not always those of about 10%. In a few test crystals an s electron was worth about +3.6 mm/s of shift, and a p electron −0.4.", "The remaining notes are on the crystal's structure and ground state.", "The magnetic order is undecided, since the lowest states are too close to rank with confidence. DFT often gives a metal weak moments that the real one lacks, so this one's may not be real."]}, "run_times": {"this_property": ["r²SCAN single point with electric field gradients, 2 runs (10 atoms, spin-polarised): 63 s (784 k-points) and 98 s (1,800 k-points) on 16 vCPUs (AMD EPYC).", "r²SCAN single point (10 atoms, 512 k-points, spin-polarised): 56 s on 16 vCPUs (AMD EPYC).", "Together these used 58 vCPU-minutes."]}}